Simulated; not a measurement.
{"formula": "TlCd2InCl6", "space_group": "C2/c", "property": "electric field gradients and quadrupole couplings", "method": {"name": "r²SCAN+rVV10", "program": "dft", "known_error": "In our tests on 74 crystals, 83 quadrupole couplings of various elements lay typically 10% from the measured ones, and within 25% four times in five, though small ones can be far off."}, "notes": ["The gradients are for atoms at rest. Vzz is the tensor's principal value of largest size. A coupling is the size of eQVzz/h, for the isotope's tabulated quadrupole moment Q (Stone, IAEA, INDC(NDS)-0833, 2021). A site's number counts its element's sites in the structure's order.", "Spin–orbit coupling is left out, which can move the gradients at and beside Tl and In. In our tests it moved some heavy elements' by next to nothing, and Bi's in Bi₂Se₃ by over half.", "We haven't compared a gradient at Tl with measurement, so the known error doesn't cover it.", "The remaining notes are on the crystal's structure and ground state.", "Without spin–orbit coupling, the gap in r²SCAN+rVV10 of a halide of Tl or Pb is typically about 10% too narrow."], "caution": "Some of these results are doubtful; see the notes after them.", "values": {"sites": {"Tl": {"Vzz_1e21_V_per_m2": 4.4, "asymmetry": 0.1}, "Cd": {"Vzz_1e21_V_per_m2": -8.64, "asymmetry": 0.76}, "In": {"Vzz_1e21_V_per_m2": -1.95, "asymmetry": 0.63, "isotope": "115In", "quadrupole_coupling_size_MHz": 36.3, "highest_NQR_line_MHz": 5.86}, "Cl1": {"Vzz_1e21_V_per_m2": 10.8, "asymmetry": 0.04, "Vzz_axis": "towards a neighbouring Cd", "isotope": "35Cl", "quadrupole_coupling_size_MHz": 21.4, "highest_NQR_line_MHz": 10.7}, "Cl2": {"Vzz_1e21_V_per_m2": -7.32, "asymmetry": 0.68, "Vzz_axis": "at 90° to its shortest bond (to Cd)", "isotope": "35Cl", "quadrupole_coupling_size_MHz": 14.5, "highest_NQR_line_MHz": 7.77}, "Cl3": {"Vzz_1e21_V_per_m2": 8.56, "asymmetry": 0.86, "Vzz_axis": "at 17° to its shortest bond (to Cd)", "isotope": "35Cl", "quadrupole_coupling_size_MHz": 16.9, "highest_NQR_line_MHz": 9.45}}}, "structure": {"cell": {"a": 14.443, "b": 10.989, "c": 7.107, "beta": 97.13}, "sites": [["Tl", "4e", 0, 0.168, 0.25], ["Cd", "8f", 0.2315, 0.1149, 0.6794], ["In", "4e", 0, 0.5381, 0.25], ["Cl", "8f", 0.1349, 0.3536, 0.0711], ["Cl", "8f", 0.1502, 0.3145, 0.5741], ["Cl", "8f", 0.1381, 0.0308, -0.0459]], "relaxed_in": "r²SCAN+rVV10", "starting_structure": "a calculated one from the Alexandria database"}, "ground_state": {"method": "r²SCAN+rVV10", "program": "dft", "energy_above_hull_meV_per_atom": 83, "magnetic_order": "none"}, "notes_on_the_results": {"notes": ["By Löwdin's projections, Cl1's p orbital along the axis of Vzz holds 1.76 electrons, and the two across it 1.89 each on average; Cl2's p orbital along the axis of Vzz holds 1.92 electrons, and the two across it 1.84 each on average; Cl3's p orbital along the axis of Vzz holds 1.82 electrons, and the two across it 1.89 each on average. These counts move charge from anions to cations, so they compare only between sites with like neighbours, and to about 0.03 electron. In our tests an imbalance of under 0.2 electron followed the gradient poorly.", "Where the asymmetry is near 1, Vzz's sign and axis say little.", "The remaining notes are on the crystal's structure and ground state.", "The crystal's relaxation moved far from the starting structure.", "Started from a learned potential's guess instead, DFT relaxes the crystal into another form, with space group C2/c and 25.74 Å³ per atom, which is 14 meV per atom lower, and which the energy above the hull doesn't count."]}, "run_times": {"this_property": ["r²SCAN+rVV10 single point with electric field gradients (20 atoms, 80 k-points): 18 s on 16 vCPUs (Intel Xeon).", "r²SCAN+rVV10 single point (20 atoms, 80 k-points): 29 s on 16 vCPUs (Intel Xeon).", "Together these used 13 vCPU-minutes."]}}